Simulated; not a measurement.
{"formula": "ZnIn2O4", "space_group": "Fd-3m", "property": "point defect", "of": {"defect": "interstitial H"}, "method": {"name": "r²SCAN supercell at one k-point, searched from several starting structures in PBEsol, corrected for its size, and set against HSE06's band edges", "program": "VASP 6.6.1, with our DFT code for the band edges and the permittivity, and pydefect 0.10.1 for the correction", "known_error": "Hydrogen's levels were 0.07 eV from measured ones on average in eight semiconductors; formation energies were 0.5 eV off for Schottky and Frenkel pairs, nearly all in halides, and a like calculation of neutral oxygen vacancies was 0.8 eV off."}, "notes": ["Charges from +1 to −1 were calculated, in a supercell of 84 atoms whose images lie 10.9 Å apart. There, at one mean-value k-point, away from Γ, VASP relaxed ten defect structures with PBEsol, and then, with r²SCAN, the best at each charge that the defect held. A relaxation stops, often at its first step in the second functional, once it is predicted to gain under 4 meV more in the first or 8 meV in the second, and that gain is counted. One that runs out of steps may have up to 50 meV left. The size correction (after Kumagai and Oba) uses a static permittivity of 10.5.", "Only its likeliest places were calculated, so a lower one may have been missed. Only the nearest neighbours are listed, so longer bonds may be left out. HSE06 often makes so wide a gap too narrow, by a few tenths of an eV or, in the widest, by over 2 eV, so levels may lie further from one edge or both than is given, and one just inside the true gap may be missed. The edges' error also passes into the formation energies of charged states, and of those with a shallow or localised carrier.", "The remaining notes are on the crystal's structure and ground state.", "The gap of an oxide of Zn, Cd, In or tetravalent Sn in r²SCAN is often half the real one."], "caution": "Some of these results are doubtful; see the notes after them.", "structure": {"origin_choice": 2, "cell": {"a": 8.925}, "sites": [["Zn", "8a", 0.125, 0.125, 0.125], ["In", "16d", 0.5, 0.5, 0.5], ["O", "32e", 0.256, 0.256, 0.256]], "relaxed_in": "r²SCAN", "starting_structure": "a calculated one from the Materials Project"}, "values": {"host_band_gap_eV": 2.95, "stable_charges": [1, 0], "transition_levels": [{"charges": "+1/0", "above_valence_band_eV": 2.92, "below_conduction_band_eV": 0.03, "kind": "shallow donor"}], "formation_energy_with_fermi_level_at_valence_band_top_eV": {"+1": -1.63, "0": 1.3}, "formation_energy_with_fermi_level_in_mid_gap_eV": -0.15, "growth_for_these_energies": {"favours_the_defect": "most", "chemical_potentials_from_elements_at_0_K_eV": {"H": -0.71}, "in_equilibrium_with": ["H₂ gas at 1000 K and 1 bar"]}}, "ground_state": {"method": "r²SCAN", "program": "our DFT code", "energy_above_hull_meV_per_atom": 33, "magnetic_order": "none"}, "notes_on_the_results": {"notes": ["Aligned by the mean electrostatic potential, HSE06's valence-band top lies 0.77 eV below r²SCAN's, and its conduction-band bottom 0.25 eV above r²SCAN's, whose gap is 1.93 eV with the supercell's settings. Unless it is said below, a deep level stays put while those edges move, so its depth changes by that edge's shift.", "The level (+1/0) is shallow: no deeper state of its electron was found by a search that began in PBEsol, and a hydrogen-like model with a calculated band mass of 0.22 free-electron masses binds it by roughly 0.027 eV.", "At a charge of +1, it has 1 O at 0.99 Å.", "With the Fermi level at the valence-band top, the formation energy is 6.10 eV at a charge of −1. By these runs that charge is never stable, and in a larger cell the defect may not keep it.", "H₂ is taken as no richer than at 1000 K and 1 bar, and all else is at 0 K. Steam and hydrogen's other gaseous compounds are counted only as solids at 0 K, so in a crystal that hydrogen reduces easily the true formation energy is higher. With the Fermi level less than 1.63 eV above the valence-band top its energy is below zero, so it would form until it had pushed the Fermi level back.", "The remaining notes are on the crystal's structure and ground state.", "Learned potentials relaxed some other structures of this formula and put them higher, and DFT didn't calculate them, so one may still be lower."]}, "run_times": {"this_property": ["Our DFT code, r²SCAN single point (14 atoms, 4×4×4 k-mesh): 4 s on 4 vCPUs (Intel Xeon 6975P-C).", "Our DFT code, HSE06 single point (14 atoms, 4×4×4 k-mesh): 18 s on 16 vCPUs (Intel Xeon).", "Our DFT code, r²SCAN single point with band energies (14 atoms, 5×5×5 k-mesh, bands at 4 k-points): 6 s on 4 vCPUs (Intel Xeon 6975P-C).", "Our DFT code, r²SCAN DFPT Γ-point phonons, permittivity and Born charges with their ground state (14 atoms, 5×5×5 k-mesh, further k-points of its own for the field's response): 2.7 min on 4 vCPUs (AMD EPYC).", "pydefect, finite-size charge corrections, 10 runs: 2 s each on 4 vCPUs (AMD EPYC), summing to 20 s.", "Its runs, timed or not, include those on the perfect crystal, and any on an element, but not those behind its hull of competing phases."]}}